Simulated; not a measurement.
{"formula": "MgCd3O4", "space_group": "P-43m", "property": "point defect", "of": {"defect": "Mg on Cd's site"}, "method": {"name": "HSE06 supercell at one k-point, with the atoms held where r²SCAN left them after a search in PBEsol, and corrected for its size", "program": "VASP 6.6.1, with our DFT code for the band gap and the permittivities, and pydefect 0.10.1 for the correction", "known_error": "This sort of defect wasn't checked systematically, but donors' levels deeper than 0.1 eV were 0.3 eV from measured ones on average, and anion vacancies' 0.5 eV; it binds localised holes less deeply than our study in r²SCAN, by up to 2 eV in the widest gaps."}, "notes": ["An electron that might trap itself beside it wasn't sought. Only the nearest neighbours are listed, so longer bonds may be left out.", "The remaining notes are on the crystal's structure and ground state.", "The gap of an oxide of Zn, Cd, In or tetravalent Sn in r²SCAN is often half the real one."], "caution": "The crystal's structure or ground state is in some doubt; see the notes after the results.", "values": {"host_band_gap_eV": 1.83, "stable_charges": [0], "transition_levels": []}, "structure": {"cell": {"a": 4.938}, "sites": [["Mg", "1a", 0, 0, 0], ["Cd", "3c", 0, 0.5, 0.5], ["O", "4e", 0.2315, 0.2315, 0.2315]], "relaxed_in": "r²SCAN", "starting_structure": "a calculated one from the Alexandria database"}, "ground_state": {"method": "r²SCAN", "program": "our DFT code", "energy_above_hull_meV_per_atom": 110, "magnetic_order": "none"}, "notes_on_the_results": {"notes": ["Charges from +2 to −2 were calculated, in a supercell of 64 atoms whose images lie 9.9 Å apart. There, at one mean-value k-point, away from Γ, VASP relaxed 17 defect structures with PBEsol, and then, with r²SCAN, the best at each charge that the defect held. A relaxation stops, often at its first step in the second functional, once it is predicted to gain under 4 meV more in the first or 8 meV in the second, and that gain is counted. One that runs out of steps may have up to 50 meV left. The size correction (after Kumagai and Oba) uses a static permittivity of 9.4.", "VASP then ran HSE06 on two of the defect's structures and on the perfect cell, with the atoms held. Those are the states that were stable in r²SCAN or might become so, and the hybrid hasn't tested any other charge. The valence-band top is the perfect cell's highest level, moved by r²SCAN's step from its k-point to the true top, and the gap of 1.8 eV is HSE06's by our DFT code.", "The defect is neutral at every Fermi level, with no level found in the gap. No positive state was found to be stable in the gap (though the crossing (+1/0) lies only 0.11 eV inside the valence band). No negative state was found to be stable in the gap.", "Counting from the valence-band top, the study from r²SCAN's energies, in the same gap, has (+1/0) at 0.07 eV. That study's energy at a charge of +1 isn't plain r²SCAN's, whose self-interaction tends to spread a carrier. The trapped hole's energy is taken from its orbital, as calculated in the same structure without that carrier.", "At a charge of 0, it has 4 O at 2.01 Å, where Cd had 4 O at 2.20 Å.", "The remaining notes are on the crystal's structure and ground state.", "Another structure of this formula, one built by analogy with a form of CaCd₃O₄, in space group Cmmm, lies 49 meV per atom below the crystal."]}, "run_times": {"this_property": ["Our DFT code, r²SCAN single point (8 atoms, 5×5×5 k-mesh): 4 s on 4 vCPUs (AMD EPYC 9R45).", "Our DFT code, HSE06 single point (8 atoms, 128 k-points): 15 s on 16 vCPUs (AMD EPYC).", "Our DFT code, HSE06 single point with band energies (8 atoms, 128 k-points, bands at 1 k-point): 24 s on 16 vCPUs (AMD EPYC).", "Our DFT code, r²SCAN single point with band energies (8 atoms, 256 k-points, bands at 4 k-points): 8 s on 4 vCPUs (AMD EPYC).", "Our DFT code, r²SCAN DFPT Γ-point phonons, permittivity and Born charges with their ground state (8 atoms, 256 k-points, further k-points of its own for the field's response): 47 s on 16 vCPUs (AMD EPYC).", "pydefect, finite-size charge corrections, 17 runs: 2 to 4 s each on 4 vCPUs, summing to 38 s.", "Its runs, timed or not, include those on the perfect crystal, and the semilocal search for the defect's structures."]}}